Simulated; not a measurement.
{"formula": "TiMnIrAl", "space_group": "I-4m2", "property": "band gap and magnetic moments under pressure", "method": {"name": "r²SCAN, from cells of slightly less and more volume with the shape and atoms relaxed, at 0 K", "program": "dft", "known_error": "In our tests of r²SCAN on nine mostly stiff crystals without moments, the gap's dE/d ln V was on average 1.0 eV from the measured one and its dE/dP 7 meV per GPa, though a soft crystal's error per GPa can be many times that, and those tests say nothing of a magnet's slopes."}, "notes": ["The slopes leave out spin–orbit coupling, which can change them.", "The remaining notes are on the crystal's structure and ground state.", "r²SCAN can choose the wrong magnetic order, or give one to a crystal that really has none."], "caution": "Some of these results are doubtful; see the notes after them.", "values": {"gap_slope_with_pressure_meV_per_GPa": -3.8, "gap_slope_with_log_volume_eV": 0.63, "least_direct_gap_slope_with_log_volume_eV": 0.81, "log_moment_slope_with_log_volume": 0.93, "hydrostatic_bulk_modulus_GPa": 164}, "structure": {"cell": {"a": 4.419, "c": 5.902}, "sites": [["Ti", "2a", 0, 0, 0], ["Mn", "2c", 0, 0.5, 0.25], ["Ir", "2d", 0, 0.5, 0.75], ["Al", "2b", 0, 0, 0.5]], "relaxed_in": "r²SCAN", "starting_structure": "a calculated one from the Open Quantum Materials Database"}, "ground_state": {"method": "r²SCAN", "program": "dft", "energy_above_hull_meV_per_atom": 0, "band_gap_eV": 0.09, "band_gap_with_spin_orbit_eV": 0.07, "magnetic_order": "antiferromagnetic"}, "notes_on_the_results": {"notes": ["With 1% less and more volume (steps of 0.01 in ln V), and the shape and atoms relaxed, in the same magnetic order, the pressure changes by +1.66 and −1.61 GPa, which is a bulk modulus of 164 GPa. Each 1% of volume changes a by 0.34% and c by 0.32%.", "The r²SCAN gap changes by −6 meV when squeezed and by +6 meV when stretched, so dE/d ln V is 0.63 eV and dE/dP is −3.8 meV per GPa.", "The least direct gap changes by −8 meV when squeezed and by +8 meV when stretched, so its dE/d ln V is 0.81 eV and its dE/dP is −5.0 meV per GPa.", "The integral of the spin density's size, which is 1.04 μB per atom, changes by −0.95% when squeezed and by +0.90% when stretched, so d ln m/d ln V is 0.93.", "A slope of under 1 eV in the volume is within the method's error, so even its sign is unsure.", "The remaining notes are on the crystal's structure and ground state.", "The crystal's relaxation began in space group F-43m with 4 atoms in the primitive cell, and didn't keep that symmetry.", "Calculated moments can open a gap as narrow as this crystal's in one that is really a metal, as r²SCAN's do in TaSe₂, though a real gap may also be wider."]}, "run_times": {"this_property": ["r²SCAN relaxation in a fixed cell, 7 runs (16 atoms, 200 k-points, spin-polarised, 1 step): 13 to 23 s each on 16 vCPUs (AMD EPYC), summing to 2.2 min.", "r²SCAN single point with band energies, 3 runs (16 atoms, 200 k-points, bands at 73 k-points, spin-polarised): 22 to 26 s each on 16 vCPUs (AMD EPYC), summing to 74 s.", "Together these used 55 vCPU-minutes."]}}